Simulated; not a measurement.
{"formula": "PdF4", "space_group": "Fdd2", "property": "dielectric response", "method": {"name": "r²SCAN perturbation theory, at 0 K", "program": "dft", "known_error": "In our tests against measurements, in r²SCAN, electronic permittivities under 5, in transition metals' compounds, were typically 10% off (4 crystals), and static ones under 20 were 4% off (85, mostly measured at room temperature)."}, "notes": ["In our tests on crystals that have gaps under 1.5 eV and no Pb or Bi, the electronic permittivity was up to 40% off.", "The indices and the reflectance, at normal incidence, hold well below the gap and above the vibrations, and the polarisability is by Clausius and Mossotti's relation. A single permittivity is a mean over directions, and the single index and the reflectance follow from the mean electronic permittivity. The principal indices are listed lowest first, and the birefringence is their spread.", "Tensors have x along a and y in the plane of a and b, and a Born tensor is that of the atom at its site's listed position, with a row for each direction of the field. An element's sites are numbered in the structure's order.", "The listed frequencies are harmonic, at Γ and transverse, with each degenerate set given once. Stability away from Γ wasn't calculated.", "The static permittivity is for a cell that keeps its shape, so it leaves out any part from a piezoelectric strain.", "The remaining notes are on the crystal's structure and ground state.", "In our tests on compounds of Rh, Ir, Pd, Pt or Au with oxygen or a halogen, the gap in r²SCAN was typically 30 to 50% narrower than HSE06's, which may itself be too wide."], "caution": "Some of these results are doubtful; see the notes after them.", "structure": {"cell": {"a": 9.16, "b": 9.426, "c": 5.794}, "sites": [["Pd", "8a", 0, 0, 0], ["F", "16b", 0.1132, 0.0895, 0.7807], ["F", "16b", 0.1144, 0.0915, 0.2589]], "relaxed_in": "r²SCAN", "starting_structure": "a measured one from the Crystallography Open Database"}, "values": {"static_permittivity": 4.9, "electronic_permittivity": 4.04, "ionic_permittivity": 0.86, "refractive_index": 2.01, "principal_refractive_indices": [1.801, 2.101, 2.111], "birefringence": 0.31, "reflectance_below_the_gap": 0.113, "electronic_polarisability_Å3_per_formula_unit": 7.51, "static_permittivity_tensor": [[5.49, 0, 0], [0, 5.58, 0], [0, 0, 3.63]], "electronic_permittivity_tensor": [[4.42, 0, 0], [0, 4.46, 0], [0, 0, 3.24]], "born_charges_e": [{"site": "Pd", "mean": 2.93, "tensor": [[3.26, -0.57, 0], [-0.21, 3.29, 0], [0, 0, 2.24]]}, {"site": "F1", "mean": -0.56, "tensor": [[-0.55, -0.19, 0.44], [-0.25, -0.49, 0.43], [0.25, 0.19, -0.63]]}, {"site": "F2", "mean": -0.91, "tensor": [[-1.08, -0.9, -0.49], [-0.86, -1.16, -0.5], [-0.24, -0.22, -0.49]]}], "infrared_active_frequencies_cm-1": [64, 137, 142, 147, 149, 193, 212, 241, 259, 284, 297, 369, 379, 441, 536, 539, 542, 662, 662, 669], "permittivity_that_each_adds": [0.0, 0.0, 0.0, 0.0, 0.0, 0.03, 0.0, 0.02, 0.01, 0.01, 0.01, 0.02, 0.02, 0.02, 0.02, 0.27, 0.28, 0.05, 0.04, 0.05], "other_optical_frequencies_cm-1": [169, 200, 248, 282, 399, 543, 650], "highest_polar_longitudinal_frequency_cm-1": 687}, "ground_state": {"method": "r²SCAN", "program": "dft", "energy_above_hull_meV_per_atom": 0, "magnetic_order": "none"}, "notes_on_the_results": {"notes": ["The least direct gap is only 1.32 eV in r²SCAN, whose gaps are usually too narrow, so the electronic permittivity and the figures that follow from it may be too large. In our tests r²SCAN's ε∞ was 7% above measurement in GaAs, but 29% in Cu₂O, whose band edge has d states.", "Of the 0.86 that the ions add to the mean permittivity, 0.28 comes from the vibration at 542 cm⁻¹ (kinetic energy 77% F and 23% Pd) and 0.27 from that at 539 cm⁻¹ (79% F and 21% Pd). The polar vibrations' mean frequency, weighted by what each adds and taken over inverse squares, is 452 cm⁻¹. That leaves out those under 193 cm⁻¹, which together add only 0.01.", "The lowest optical vibration's kinetic energy is 100% F, and the highest one's 81% F and 19% Pd."]}, "run_times": {"this_property": ["r²SCAN DFPT Γ-point phonons, permittivity and Born charges with their ground state (10 atoms, 6×6×6 k-mesh, 6×6×6 k-mesh for the density and further k-points of its own for the field's response): 29 s on 16 vCPUs (AMD EPYC)."]}}